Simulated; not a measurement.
{"formula": "ZnB4O7", "space_group": "Cmcm", "property": "Seebeck coefficient against doping and temperature", "of": {"carriers": "electrons"}, "method": {"name": "Boltzmann equation at a constant relaxation time, on r²SCAN's bands with spin–orbit coupling", "program": "The DFT code and BoltzTraP2 26.3.1"}, "notes": ["BoltzTraP2 interpolated the bands from 151 k-points that symmetry leaves distinct, and misses further points near the edges by about 1 meV.", "Each mass is that of one parabolic band with as many electrons and the same conductivity or Seebeck coefficient.", "The values without an axis are for grains of all orientations side by side.", "While one sign of carrier conducts, the coefficient depends on how the relaxation time changes with energy, and not on its length. The second set of values has scattering in proportion to the density of states, which in doped crystals missed measurements by more, nearly always falling short, and sometimes had the wrong sign.", "Doping only moves the Fermi level in the static crystal's bands, which is crude at 10²¹ per cm³. Phonon drag and polarons are left out, and whether the crystal can be so doped or so heated isn't calculated.", "The remaining notes are on the crystal's structure and ground state.", "A real form can lie above another if it is made at high pressure or temperature. DFT can also misrank two forms, as r²SCAN puts rutile above anatase, and hcp Co above bcc.", "The gap in r²SCAN is typically 20 to 30% too narrow, by our tests."], "caution": "Some of these results are doubtful; see the notes after them.", "structure": {"cell": {"a": 10.813, "b": 6.482, "c": 5.163}, "sites": [["Zn", "4c", 0, 0.2335, 0.25], ["B", "8e", 0.2977, 0, 0], ["B", "8g", 0.1174, 0.8079, 0.25], ["O", "4c", 0, 0.9218, 0.25], ["O", "8g", 0.2202, 0.976, 0.25], ["O", "16h", 0.1279, 0.317, 0.5219]], "relaxed_in": "r²SCAN", "starting_structure": "a calculated one from the Materials Project"}, "values": {"net_doping_per_cm3": [1e+18, 1e+19, 1e+20, 1e+21], "seebeck_coefficient_microvolt_per_K": {"300 K": [-444, -251, -92, -26], "600 K": [-537, -340, -159, -57], "900 K": [-596, -398, -211, -88]}, "seebeck_coefficient_with_scattering_by_density_of_states_microvolt_per_K": {"300 K": [-391, -202, -57, 13], "600 K": [-481, -285, -108, 12], "900 K": [-532, -334, -147, -2]}, "seebeck_coefficient_by_axis_microvolt_per_K": {"a": {"300 K": [-443, -249, -90, -20], "600 K": [-533, -337, -155, -42], "900 K": [-588, -391, -202, -65]}, "b": {"300 K": [-442, -248, -88, -6], "600 K": [-530, -333, -150, -20], "900 K": [-579, -382, -191, -39]}, "c": {"300 K": [-446, -253, -94, -34], "600 K": [-542, -346, -166, -74], "900 K": [-608, -410, -225, -110]}}, "conductivity_over_relaxation_time_1e18_per_ohm_m_s": {"300 K": [0.041, 0.41, 3.9, 26], "600 K": [0.039, 0.38, 3.7, 25], "900 K": [0.035, 0.35, 3.4, 24]}, "conductivity_over_relaxation_time_by_axis_1e18_per_ohm_m_s": {"a": {"300 K": [0.038, 0.37, 3.5, 21], "600 K": [0.035, 0.35, 3.3, 20], "900 K": [0.031, 0.31, 2.9, 18]}, "b": {"300 K": [0.03, 0.29, 2.7, 13], "600 K": [0.027, 0.27, 2.5, 12], "900 K": [0.023, 0.23, 2.2, 11]}, "c": {"300 K": [0.056, 0.56, 5.4, 45], "600 K": [0.054, 0.54, 5.3, 44], "900 K": [0.052, 0.52, 5.0, 43]}}, "fermi_level_above_the_conduction_band_bottom_eV": {"300 K": [-0.07, 0.0, 0.1, 0.42], "600 K": [-0.19, -0.07, 0.08, 0.4], "900 K": [-0.34, -0.16, 0.04, 0.37]}, "conductivity_mass_in_electron_masses": {"300 K": [0.68, 0.69, 0.73, 1.1], "600 K": [0.73, 0.73, 0.77, 1.1], "900 K": [0.8, 0.8, 0.83, 1.2]}, "seebeck_mass_in_electron_masses": {"300 K": [0.68, 0.68, 0.7, 0.86], "600 K": [0.7, 0.7, 0.71, 0.97], "900 K": [0.74, 0.74, 0.76, 1.0]}, "highest_power_factor_over_relaxation_time_1e10_W_per_m_K2_s": {"300 K": 3.5, "600 K": 9.4, "900 K": 19}, "doping_at_that_power_factor_per_cm3": {"300 K": 5e+19, "600 K": 1e+20, "900 K": 1e+21}, "seebeck_coefficient_at_that_power_factor_microvolt_per_K": {"300 K": -131, "600 K": -136, "900 K": -88}, "with_a_coefficient_of_at_least_100_microvolt_per_K": {"highest_power_factor_over_relaxation_time_1e10_W_per_m_K2_s": {"900 K": 18}, "doping_at_that_power_factor_per_cm3": {"900 K": 7e+20}, "seebeck_coefficient_at_that_power_factor_microvolt_per_K": {"900 K": -101}}, "gap_of_these_bands_eV": 6.36}, "ground_state": {"method": "r²SCAN", "program": "dft", "energy_above_hull_meV_per_atom": 22, "magnetic_order": "none"}, "notes_on_the_results": {"notes": ["The bands have a gap of 6.36 eV, against a gap of 6.36 eV without spin–orbit coupling.", "Within 0.3 eV of their bottom, the conduction bands have minima at Γ (one valley).", "The highest power factor is sought among the dopings of 10¹⁷ to 10²¹ per cm³ that give the coefficient the carriers' own sign, and leave the Fermi level within 0.5 eV of the gap. At 900 K it is still rising at one of those limits. At 900 K its coefficient is under 100 μV/K in size, so the carriers' own conduction of heat would leave a poor thermoelectric.", "The remaining notes are on the crystal's structure and ground state.", "The crystal lies 22 meV per atom above another structure of this formula, one from the Materials Project in space group Pbca."], "on_the_method": {"known_error": "In our only tests with gaps over 1 eV in r²SCAN, on three oxides and TiCoSb, whose gaps reach 2.2 eV, it fell short of all 14 measured coefficients, typically by a third."}}, "run_times": {"this_property": ["r²SCAN+SOC single point with band energies, 3 runs (24 atoms, 75 k-points): from 13 s (bands at 36 k-points) to 34 s (bands at 104 k-points) on 16 vCPUs (AMD EPYC), summing to 67 s.", "BoltzTraP2, band interpolation and Boltzmann transport (24 atoms, 10 bands, 151 irreducible k-points): 5 s on 4 vCPUs (Intel Xeon).", "BoltzTraP2, band interpolation and search for valleys (24 atoms, 10 bands, 151 irreducible k-points): 2 s on 4 vCPUs (Intel Xeon).", "Together these used 18 vCPU-minutes."]}}